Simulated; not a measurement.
{"formula": "Mg2PBr", "space_group": "R-3m", "property": "spin–orbit splittings at the band edges", "method": {"name": "r²SCAN with spin–orbit coupling", "program": "dft", "known_error": "In our tests on 11 semiconductors with no atom heavier than tellurium, r²SCAN's split-off energies were typically 5% under the measured ones (in Carrier and Wei, arXiv:cond-mat/0403409), while its gaps are usually too narrow, and its spin splittings have had only one test against measurement (Sakano et al., arXiv:1205.3005)."}, "notes": ["The bands, and so the gap, were made self-consistent with spin–orbit coupling, with no atom moved.", "The crystal has an inversion, which with time reversal keeps every level twofold, so no band's spins are split.", "Coordinates of k are in the reciprocal axes of the conventional cell.", "The remaining notes are on the crystal's structure and ground state.", "The gap in r²SCAN is typically 20 to 30% too narrow, by our tests."], "structure": {"cell": {"a": 3.916, "c": 19.484}, "sites": [["Mg", "6c", 0, 0, 0.272], ["P", "3a", 0, 0, 0], ["Br", "3b", 0, 0, 0.5]], "relaxed_in": "r²SCAN", "starting_structure": "a calculated one from the Alexandria database"}, "values": {"r²SCAN_gap_without_the_coupling_eV": 1.64, "r²SCAN_gap_with_the_coupling_eV": 1.62, "valence_top_at": "Γ", "conduction_bottom_at": "zone-boundary point k = (0, 0.5, 1)", "valence_spin_splitting_meV": 0, "valence_spin_splitting_coefficient_α_eV_Å": 0, "conduction_spin_splitting_meV": 0, "conduction_spin_splitting_coefficient_α_eV_Å": 0}, "ground_state": {"method": "r²SCAN", "program": "dft", "energy_above_hull_meV_per_atom": 81, "magnetic_order": "none"}, "notes_on_the_results": {"notes": ["Without the coupling, neither edge is a threefold level that lies clear of the other bands, so no split-off energy is given."]}, "run_times": {"this_property": ["r²SCAN+SOC single point with band energies (4 atoms, 108 k-points, with a search for the band edges over many further k-points): 3 s on 16 vCPUs (Intel Xeon)."]}}